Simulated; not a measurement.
{"formula": "KV3O8", "space_group": "P2_1/m", "property": "elastic stiffness", "method": {"name": "r²SCAN, from the stresses under strains of about 1% with the atoms relaxed, at 0 K", "program": "dft", "known_error": "In our tests of r²SCAN on semiconductors and insulators without moments, the bulk modulus was typically 6% from the measured one (167 crystals), and the shear modulus 4%, mostly too high (57)."}, "notes": ["The constants are the independent ones, in Voigt's notation, with x along a and y in the plane of a and b.", "The first three moduli are a polycrystal's, as Hill's means of Reuss's and Voigt's bounds, and they give the sound speeds and the Debye temperature. The hydrostatic bulk modulus is a single crystal's, in the limit of zero pressure. The minimum conductivity is Cahill's estimate of what vibrations alone would carry in the same solid fully disordered, at high temperature, and isn't the crystal's.", "An elastically stable crystal can still have unstable vibrations.", "The remaining notes are on the crystal's structure and ground state.", "In our tests on thirteen oxides of pentavalent V, the gap in r²SCAN was from 13% narrower than the measured one to 30% wider, and more often wider."], "caution": "Some of these results are doubtful; see the notes after them.", "values": {"bulk_modulus_GPa": 29.1, "shear_modulus_GPa": 13.5, "young_modulus_GPa": 35.1, "poisson_ratio": 0.3, "elastically_stable": true, "elastic_constants_GPa": {"C11": 95.0, "C12": 27.4, "C13": 11.2, "C22": 67.8, "C23": 2.9, "C33": 58.7, "C44": 1.9, "C55": 14.0, "C66": 39.5, "C15": 11.4, "C25": 10.9, "C35": 7.2, "C46": 6.2}, "density_g_per_cm3": 3.32, "hydrostatic_bulk_modulus_GPa": 24.4, "bulk_modulus_bounds_GPa": [24.4, 33.8], "shear_modulus_bounds_GPa": [3.9, 23.1], "universal_anisotropy_index": 25, "bulk_over_shear_modulus": 2.16, "young_moduli_along_x_y_z_GPa": [79.2, 55.0, 54.4], "linear_compressibilities_along_x_y_z_per_TPa": [7.19, 15.4, 18.2], "longitudinal_sound_speed_km_per_s": 3.77, "transverse_sound_speed_km_per_s": 2.02, "mean_sound_speed_km_per_s": 2.25, "debye_temperature_K": 283, "minimum_lattice_thermal_conductivity_W_per_m_K": 0.77}, "structure": {"cell": {"a": 5.001, "b": 8.396, "c": 7.702, "beta": 98.37}, "sites": [["K", "2e", 0.0387, 0.25, 0.4395], ["V", "2e", 0.0735, 0.25, 0.9268], ["V", "4f", 0.4463, 0.5543, 0.1879], ["O", "2e", 0.4068, 0.25, 0.739], ["O", "2e", 0.8901, 0.25, 0.0789], ["O", "4f", 0.1226, 0.6003, 0.2319], ["O", "4f", 0.3179, 0.0877, 0.9942], ["O", "4f", 0.4205, 0.5652, 0.6638]], "relaxed_in": "r²SCAN", "starting_structure": "a calculated one from the Materials Project"}, "ground_state": {"method": "r²SCAN", "program": "dft", "energy_above_hull_meV_per_atom": 0, "magnetic_order": "none"}, "notes_on_the_results": {"notes": ["The crystal is so anisotropic that its polycrystal's moduli are only a rough guide.", "Its softest strain costs so little that a small error could make it unstable, so the shear modulus, and all that follows from that, is rough."]}, "run_times": {"this_property": ["r²SCAN relaxation in a fixed cell for the elastic constants, 9 runs (24 atoms, 60 k-points): from 14 s (4 steps) to 36 s (7 steps) on 16 vCPUs (AMD EPYC), summing to 3.5 min."]}}